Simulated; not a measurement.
{"formula": "TlAgOsCl6", "space_group": "C2", "property": "altermagnetism and spin splitting", "method": {"name": "r²SCAN+rVV10", "program": "dft", "known_error": "Its classing of a given order agreed with a second analysis for all 137 antiferromagnets in our tests, so it is as sure as the calculated order and structure."}, "notes": ["These values belong to the calculated collinear order, which may well not be the real one, and another order would have others.", "The values leave out spin–orbit coupling.", "The remaining notes are on the crystal's structure and ground state.", "The ground state's two gaps alone don't show whether spin–orbit coupling has inverted the bands.", "Without a U, the gap in r²SCAN+rVV10 of a compound with moments on an open d shell can be several times too narrow.", "With spin–orbit coupling a gap in r²SCAN+rVV10 is usually too narrow, unless the bands are inverted, so it needn't be nearer the real one than the gap without.", "The magnetic orders were compared without spin–orbit coupling, which is strong on Os, and can change which is lowest.", "r²SCAN+rVV10 can choose the wrong magnetic order, or give one to a crystal that really has none."], "caution": "The crystal's structure or ground state is in some doubt; see the notes after the results.", "values": {"is_altermagnet": false, "largest_spin_moment_within_a_sphere_μB": 1.12}, "structure": {"cell": {"a": 7.233, "b": 10.611, "c": 6.325, "beta": 94.45}, "sites": [["Tl", "2a", 0, 0, 0], ["Ag", "2b", 0, 0.7226, 0.5], ["Os", "2b", 0, 0.3452, 0.5], ["Cl", "4c", 0.1433, 0.5049, 0.7047], ["Cl", "4c", 0.1686, 0.196, 0.7053], ["Cl", "4c", 0.2369, 0.3372, 0.2661]], "relaxed_in": "r²SCAN+rVV10", "starting_structure": "a calculated one from the Alexandria database"}, "ground_state": {"method": "r²SCAN+rVV10", "program": "dft", "energy_above_hull_meV_per_atom": 69, "magnetic_order": "antiferromagnetic"}, "notes_on_the_results": {"notes": ["In the calculated order, spins are opposed in all of the Os–Os pairs at 6.33 Å and in all at 6.42 Å. The real crystal's pattern can be another.", "It isn't an altermagnet, since a translation takes one spin's atoms to the other's, which makes the two spins' bands the same at every k-point.", "The remaining notes are on the crystal's structure and ground state.", "The crystal's relaxation began in space group P312 with 9 atoms in the primitive cell, and didn't keep that symmetry.", "Against the structure on which the magnetic orders were first compared, the lowest one's relaxation strains the crystal by up to 9.4% and shifts atoms by up to 0.47 Å."]}}